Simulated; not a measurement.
{"series": "Guests put into the same voids of amorphous TiN, in which only the guest changes", "guest": "Ru", "host": "amorphous TiN", "what": "One extra Ru atom, put in turn into each cell's roomiest void and the roomiest that lies 4.5 Å or more from that, and the lowest way that was found out of the place in which it comes to rest. That can be the site of a host atom, which it has pushed away. These are single hops, often uphill or with neighbours moving too, and not a path across the film.", "method": "Plane-wave PAW DFT in our DFT code, in neutral cells at the host's own lattice, with a Gaussian smearing of 0.1 eV and no vibrational terms. r²SCAN relaxed the atoms to about 0.025 eV/Å, and ran climbing-image elastic bands to 0.06, at the one k-point (¼, ¼, ¼) and without the program's default test that a top has only one unstable direction. Its energies are single points with a search for lower electronic states, on a shifted 2×2×2 mesh, with a smooth cutoff centred on 510 eV, and are extrapolated to no smearing. PBEsol and RPBE have the same structures, scaled to the host's volume in that functional, with no relaxation or search of their own, so a very low barrier can come out negative. They start from r²SCAN's state, or for a foreign guest from V to Ni afresh, with a moment on it.", "search": "The learned potential PET-MAD-S 1.6 let the guest fall, up to six times, to any lower state that it found within 2 Å or behind a barrier under 0.3 eV. It then pulled it in up to 16 directions until it rested in a well 2 Å or more away, and relaxed up to six of those paths. r²SCAN ran up to four of the lowest. From r²SCAN's start, the learned potential PET-MAD then made bands to up to 32 points around the guest, and r²SCAN ran up to three of the lowest. Where r²SCAN met a lower start, both searches proposed again from there, for up to six rounds in all. r²SCAN's lowest band from the last start that moves the guest 1.8 Å or more is given, with any that ends in a well preferred.", "definitions": "The solution energy is the cell's with the guest, less the host's and that of an atom of the guest's element. Where the host relaxed to a lower state once the guest was taken out, that state is the reference (host_settled_by_eV). The barrier is the path's top over its start, and the top over the element is the sum of those two. Any settling of the glass along the path counts in its top and end. An element's reference is its crystal, relaxed in each functional: hexagonal close-packed Ru. A rate is (kT/h) exp(−barrier/kT), with that prefactor assumed, for a guest that is already at the start. It ignores the hop back, and so is no rate of diffusion. Neighbours lie within 0.45 Å of the sum of the two covalent radii. Charges and volumes are Bader's, and are null where the program warned of unstable basins at or beside the guest, and for Be, whose charges proved erratic. Moments are Hirshfeld's, and in a host that is otherwise no magnet a small one on the cell alone may be an artefact. atoms_near lists those within 3.6 Å of the guest, by their x, y and z from it in Å. band is at the one k-point, and gives each image's distance of the guest from its start in Å, and its energy in eV. Of the other bands, an unfinished one was usually stopped as too high, so its top is no saddle, and one to no well ends under 0.05 eV below its top. band's_warnings are the program's own codes. estimated_change_at_a_relaxed_volume_eV comes from the pressures and the bulk modulus, and isn't included in any value.", "lab_check": "This missed its check. It rests on three loose measurements of Cu's activation energy, with a mark of 25% on average. The last probably includes the energy of solution, and our mean top over the element is 58% under it. We found no value that we could use for amorphous Ta–N, Ta–Si–N, Ti–Si–N, W–N or a carbide. In 32 scored cases in metallic glasses the same barrier was on average 53% off, and too low in all. So these single hops' barriers and rates shouldn't be taken for those of long-range diffusion. No solution energy was checked.", "known_errors": "Sites differ, so in nitrides and carbides a case's mean solution energy has a standard error of about 0.24 eV (34% of its typical size), and its mean barrier one of 0.23 eV (18%). In other hosts those are 0.16 eV (26%) and 0.18 eV (16%). A missed path leaves a barrier too high, and a missed site leaves a solution energy too high and usually its barrier too low. A settling of the glass that no run exposed counts as binding, and leaves a solution energy too low. The later rounds of the search lowered the first round's top by over 0.1 eV in 161 of 791 voids. In 5% of hops the motion across the top is chiefly the host's, so the barrier of the guest's own step may differ. In 15 cases, a search twice as hard from another seed moved 90 solution energies by a mean of 0.24 eV (31% of their mean size): 22 down and 14 up by over 0.1 eV, and at worst by 2.0. It moved 88 barriers by a mean of 0.29 eV (22% of their mean size): 22 down and 24 up by over 0.1 eV, and at worst by 2.5. It moved those 15 cases' mean barriers by a mean of 0.16 eV (12% of their mean size). Going from the one k-point to the mesh moved 1309 barriers of voids and vacancies by a mean of 0.05 eV (5% of their mean size), and a 3×3×3 mesh then moved 16 voids' barriers by a mean of 0.02 eV (1% of their mean size). VASP's r²SCAN, on the same structures, differed from 23 barriers by a mean of 0.005 eV (0.5% of their mean size). The test of a top's order left 13 voids' barriers unchanged, 12 of them in metallic glasses. Three more, in trial cells of nitrides, gave no comparison, as the repeat found a lower start. No larger cell was tried.", "the_host": {"cells": "2 periodic cells with no surface, chosen from four or five for a low energy and no strong Bragg peak, though so small a cell can be partly ordered or demixed. Learned potentials quenched them from the melt (PET-MAD-S 1.6 at about 700 and 2000 K/ps), with springs to keep hot anions from pairing. The learned PET-MAD-S 1.6 annealed each briefly and kept whichever of 340 or more local disturbances, swaps of unlike atoms among them, lowered it, and r²SCAN relaxed it to about zero stress. Such a glass can still settle further, and a deposited film can be more porous, less pure or crystalline.", "atoms_in_a_cell": {"N": 60, "Ti": 60}, "in_r²SCAN_without_spin": {"density_g_cm3": 4.77, "one_cell's_rough_bulk_modulus_GPa": 200, "states_at_the_Fermi_level_per_eV_and_atom": 0.4, "mean_Bader_charges_e": {"N": -1.73, "Ti": 1.73}}}, "over_the_voids": {"solution_energy_eV": {"count": 4, "mean": {"r²SCAN": 0.99, "PBEsol": 0.75, "RPBE": 1.08}, "r²SCAN's_range": [0.01, 2.3], "r²SCAN's_standard_error": 0.54, "methods'_agreement_beyond_0.05_eV": {"on_each_member's_sign": {"agree": 3, "disagree": 1}, "on_each_pair's_order": {"agree": 6, "disagree": 0}}}, "barrier_eV": {"count": 4, "mean": {"r²SCAN": 1.77, "PBEsol": 1.82, "RPBE": 1.62}, "r²SCAN's_range": [0.93], "r²SCAN's_standard_error": 0.47, "methods'_agreement_beyond_0.05_eV": {"on_each_member's_sign": {"agree": 4, "disagree": 0}, "on_each_pair's_order": {"agree": 5, "disagree": 1}}}, "top_over_the_element_eV": {"count": 4, "mean": {"r²SCAN": 2.75, "PBEsol": 2.57, "RPBE": 2.7}, "r²SCAN's_range": [2.37, 3.33], "r²SCAN's_standard_error": 0.22, "methods'_agreement_beyond_0.05_eV": {"on_each_member's_sign": {"agree": 4, "disagree": 0}, "on_each_pair's_order": {"agree": 5, "disagree": 1}}}}, "voids": [{"cell": 1, "doubts": ["Some of these results are doubtful; see the notes after them."], "solution_energy_eV": {"r²SCAN": 0.01, "PBEsol": -0.19, "RPBE": 0.13}, "barrier_eV": {"PBEsol": 2.88, "RPBE": 2.64}, "top_over_the_element_eV": {"PBEsol": 2.7, "RPBE": 2.77}, "end_over_start_eV": {"PBEsol": 1.61, "RPBE": 1.48}, "log10_of_the_hop's_rate_per_s": {"100 °C": {"r²SCAN": -25.3, "PBEsol": -26.1, "RPBE": -22.8, "spread": 3.3}, "400 °C": {"r²SCAN": -8.0, "PBEsol": -8.4, "RPBE": -6.6, "spread": 1.8}}, "host_settled_by_eV": {"r²SCAN": 0.82}, "in_r²SCAN": {"start's_distance_from_the_void_Å": 0.3, "at_the_start": {"neighbours": {"N": {"count": 3, "shortest_Å": 2.01, "mean_Å": 2.05}, "Ti": {"count": 10, "shortest_Å": 2.52, "mean_Å": 2.79}}, "charge_e": -0.44, "volume_Å³": 17.3, "moment_μB": 0.0, "cell's_moment_μB": 0.4, "atoms_near": "N 1.37 0.07 -1.47; N -0.43 -1.98 0.05; N -2.03 0.13 0.57; Ti -1.43 2.05 -0.29; Ti 1.27 1.66 1.52; Ti -1.97 -1.42 -1.18; Ti 0.99 -1.97 -1.57; Ti 2.70 -0.28 0.05; Ti -0.11 0.47 -2.76; Ti -1.58 -1.58 1.78; Ti 1.15 -2.37 1.32; Ti 1.46 2.27 -1.38; N -1.94 1.09 -2.14; Ti -1.45 1.10 2.50; N 2.39 0.01 2.06; N -0.71 2.78 1.61; N 2.81 1.72 0.12; N -0.85 -1.49 -2.87; N 2.48 -2.47 -0.28"}, "host_atoms_displaced_over_1_Å_at_the_start": {"Ti": 2}, "rise_in_the_cell's_pressure_on_insertion_GPa": 1.38, "estimated_change_at_a_relaxed_volume_eV": {"solution_energy": -0.02, "barrier": -0.04}, "at_the_top": {"neighbours": {"N": {"count": 5, "shortest_Å": 2.07, "mean_Å": 2.39}, "Ti": {"count": 8, "shortest_Å": 2.36, "mean_Å": 2.74}}, "charge_e": -0.18, "volume_Å³": 16.1, "moment_μB": 0.0, "cell's_moment_μB": 0.8, "atoms_near": "N 2.00 0.37 0.38; N -0.77 -1.53 -1.58; Ti 0.96 2.15 -0.19; Ti 0.78 -2.22 -0.39; N -0.61 -2.06 1.24; N -0.40 1.11 2.21; Ti -2.15 -1.31 0.09; N -2.35 0.55 -0.87; Ti -1.96 1.49 0.95; Ti 2.24 0.08 -1.64; Ti 1.62 0.48 2.32; Ti -1.05 -0.71 2.77; N -1.07 3.09 0.01; Ti -1.65 2.24 -1.82; N 0.96 0.41 -3.19; N -2.84 -0.34 1.88; N 2.43 2.07 -1.58; N 2.10 -2.13 -1.93"}, "moving_most_across_the_top": "the guest", "at_the_end": {"neighbours": {"N": {"count": 3, "shortest_Å": 2.03, "mean_Å": 2.14}, "Ti": {"count": 9, "shortest_Å": 2.44, "mean_Å": 2.81}}, "charge_e": -0.45, "volume_Å³": 18.7, "moment_μB": 0.0, "cell's_moment_μB": 0.4}, "jump_Å": 2.62, "neighbours_left_behind": 8, "other_atoms_that_moved_over_1_Å": ["N 1.2"], "band": [[0.0, 0.0], [0.0, 0.16], [0.5, 1.1], [1.2, 2.09], [1.7, 2.76], [2.2, 2.41], [2.4, 1.86], [2.5, 1.58], [2.6, 1.42]], "other_bands'_tops_eV": ["2.76", "3.63", "3.23 (unfinished)", "3.23 (unfinished)", "3.67 (unfinished)", "3.00 (unfinished)"], "moved_with_spin": false, "rise_in_the_cell's_pressure_from_start_to_top_GPa": 0.66}, "notes_on_the_results": {"doubts": ["The host settled by 0.8 eV around this guest, so its cell is no longer quite the one that other guests met."]}}, {"cell": 1, "solution_energy_eV": {"r²SCAN": 2.3, "PBEsol": 1.92, "RPBE": 2.22}, "barrier_eV": {"r²SCAN": 1.03, "PBEsol": 1.19, "RPBE": 0.98}, "top_over_the_element_eV": {"r²SCAN": 3.33, "PBEsol": 3.1, "RPBE": 3.21}, "end_over_start_eV": {"r²SCAN": 0.88, "PBEsol": 1.12, "RPBE": 0.91}, "log10_of_the_hop's_rate_per_s": {"100 °C": {"r²SCAN": -1.1, "PBEsol": -3.1, "RPBE": -0.4, "spread": 2.7}, "400 °C": {"r²SCAN": 5.4, "PBEsol": 4.3, "RPBE": 5.8, "spread": 1.5}}, "in_r²SCAN": {"start's_distance_from_the_void_Å": 1.2, "at_the_start": {"neighbours": {"N": {"count": 4, "shortest_Å": 2.04, "mean_Å": 2.09}, "Ti": {"count": 8, "shortest_Å": 2.46, "mean_Å": 2.75}}, "charge_e": 0.08, "volume_Å³": 15.4, "moment_μB": 0.0, "atoms_near": "N -1.54 0.06 1.33; N -1.25 0.67 -1.53; N 1.90 0.20 -0.88; N -0.28 -2.10 -0.09; Ti 0.09 -0.64 2.37; Ti 0.54 0.54 -2.42; Ti -1.55 -1.35 -1.72; Ti 1.28 -1.96 -1.33; Ti -0.96 2.00 1.61; Ti 2.31 1.15 0.96; Ti -2.88 0.70 -0.30; Ti -0.85 2.69 -1.34; N 0.82 2.73 1.29; N 2.01 -0.35 2.54; N 0.19 -1.42 -2.95; N -2.25 2.70 0.18"}, "host_atoms_displaced_over_1_Å_at_the_start": {"Ti": 1}, "rise_in_the_cell's_pressure_on_insertion_GPa": 1.78, "estimated_change_at_a_relaxed_volume_eV": {"solution_energy": -0.06, "barrier": -0.05}, "at_the_top": {"neighbours": {"N": {"count": 4, "shortest_Å": 2.04, "mean_Å": 2.21}, "Ti": {"count": 7, "shortest_Å": 2.42, "mean_Å": 2.64}}, "charge_e": -0.23, "volume_Å³": 16.3, "moment_μB": 0.0, "atoms_near": "N -0.25 0.20 2.02; N 0.84 -1.69 -1.01; N -0.15 0.70 -2.20; N 2.21 0.73 0.00; Ti 1.71 -0.58 1.61; Ti 0.59 2.38 0.03; Ti -2.01 0.95 -1.18; Ti 1.83 0.00 -1.85; Ti -0.74 -1.27 -2.23; Ti -2.12 0.20 1.70; N -2.45 -1.13 -1.39; Ti -0.89 -2.61 1.44; N -1.45 2.89 -0.95; N -2.61 -1.73 1.46; N 0.89 -2.25 2.52; N -3.42 0.94 0.26"}, "moving_most_across_the_top": "N, 2.0 Å from the guest", "at_the_end": {"neighbours": {"N": {"count": 4, "shortest_Å": 2.09, "mean_Å": 2.26}, "Ti": {"count": 8, "shortest_Å": 2.26, "mean_Å": 2.77}}, "charge_e": -0.25, "volume_Å³": 16.6, "moment_μB": 0.0}, "jump_Å": 2.53, "neighbours_left_behind": 6, "other_atoms_that_moved_over_1_Å": ["N 1.2", "Ti 1.0"], "band": [[0.0, 0.0], [0.2, 0.0], [0.7, 0.11], [1.0, -0.01], [1.4, 0.06], [1.5, 0.07], [1.9, 0.79], [2.1, 1.03], [2.3, 0.93], [2.5, 0.91]], "band's_warnings": ["neb_end_point"], "other_bands'_tops_eV": ["1.42 (unfinished)", "1.60 (unfinished)", "2.11 (unfinished)"], "moved_with_spin": false, "rise_in_the_cell's_pressure_from_start_to_top_GPa": 0.66}}, {"cell": 2, "solution_energy_eV": {"r²SCAN": 0.2, "PBEsol": 0.31, "RPBE": 0.53}, "barrier_eV": {"r²SCAN": 2.27, "PBEsol": 1.89, "RPBE": 1.95}, "top_over_the_element_eV": {"r²SCAN": 2.47, "PBEsol": 2.2, "RPBE": 2.49}, "end_over_start_eV": {"r²SCAN": 2.15, "PBEsol": 1.91, "RPBE": 1.88}, "log10_of_the_hop's_rate_per_s": {"100 °C": {"r²SCAN": -17.8, "PBEsol": -12.6, "RPBE": -13.5, "spread": 5.2}, "400 °C": {"r²SCAN": -3.8, "PBEsol": -1.0, "RPBE": -1.5, "spread": 2.8}}, "in_r²SCAN": {"start's_distance_from_the_void_Å": 0.6, "at_the_start": {"neighbours": {"N": {"count": 3, "shortest_Å": 2.02, "mean_Å": 2.22}, "Ti": {"count": 10, "shortest_Å": 2.42, "mean_Å": 2.89}}, "charge_e": -0.53, "volume_Å³": 18.3, "moment_μB": 0.0, "atoms_near": "N 1.88 0.56 -0.47; N -1.53 -1.44 0.18; Ti -0.31 1.12 2.12; N -0.41 -1.07 -2.26; Ti -0.59 -1.83 1.83; Ti -1.52 2.14 -0.56; Ti -2.23 -0.46 -1.47; Ti 2.29 -1.47 0.50; Ti -2.69 0.08 1.24; Ti 1.49 -1.66 -2.01; Ti 0.20 0.84 -2.92; Ti 1.48 2.73 -0.26; N 0.01 2.71 -1.62; N -2.00 1.95 1.51; N 1.23 2.39 1.73; N 1.17 -3.00 -0.42; N -1.53 -0.44 2.84; N 1.39 -2.22 2.25; Ti 3.13 1.08 1.09; Ti -1.13 -3.05 -1.42"}, "host_atoms_displaced_over_1_Å_at_the_start": {"Ti": 1}, "rise_in_the_cell's_pressure_on_insertion_GPa": 0.67, "estimated_change_at_a_relaxed_volume_eV": {"solution_energy": -0.01, "barrier": -0.02}, "at_the_top": {"neighbours": {"N": {"count": 4, "shortest_Å": 2.02, "mean_Å": 2.24}, "Ti": {"count": 8, "shortest_Å": 2.45, "mean_Å": 2.78}}, "charge_e": -0.11, "volume_Å³": 16.9, "moment_μB": 0.0, "atoms_near": "N -1.21 1.34 -0.91; N 1.95 0.22 0.95; N -0.44 -0.45 2.20; Ti 2.24 -0.09 -1.00; N 0.75 -0.61 -2.28; Ti 0.96 -1.89 1.36; Ti -2.25 0.79 0.84; Ti 0.68 1.32 2.06; Ti 0.22 1.46 -2.25; Ti 1.09 -2.48 -1.49; N 2.05 1.95 -1.35; N -2.78 -1.27 0.88; Ti -1.81 -2.63 -0.13; Ti -0.65 3.16 0.00; N 0.10 -3.27 0.17; N -1.20 2.33 2.00; N 2.59 -2.06 -0.18"}, "moving_most_across_the_top": "the guest", "at_the_end": {"neighbours": {"N": {"count": 3, "shortest_Å": 1.98, "mean_Å": 2.15}, "Ti": {"count": 8, "shortest_Å": 2.38, "mean_Å": 2.78}}, "charge_e": -0.26, "volume_Å³": 17.4, "moment_μB": 0.0}, "jump_Å": 2.78, "neighbours_left_behind": 8, "other_atoms_that_moved_over_1_Å": ["N 1.4", "Ti 1.3"], "band": [[0.0, 0.0], [0.1, 0.03], [0.5, 0.28], [0.7, 0.03], [0.8, 0.2], [0.9, 0.27], [1.1, 0.3], [1.3, 0.54], [1.8, 1.27], [2.6, 2.37], [2.8, 2.3]], "other_bands'_tops_eV": ["2.34 (to no well)", "2.62 (unfinished)", "3.00 (unfinished)", "3.00 (unfinished)", "3.22 (unfinished)"], "moved_with_spin": false, "rise_in_the_cell's_pressure_from_start_to_top_GPa": 0.59}}, {"cell": 2, "solution_energy_eV": {"r²SCAN": 1.44, "PBEsol": 0.97, "RPBE": 1.42}, "barrier_eV": {"r²SCAN": 0.93, "PBEsol": 1.31, "RPBE": 0.92}, "top_over_the_element_eV": {"r²SCAN": 2.37, "PBEsol": 2.29, "RPBE": 2.34}, "end_over_start_eV": {"r²SCAN": -0.64, "PBEsol": -0.59, "RPBE": -0.45}, "log10_of_the_hop's_rate_per_s": {"100 °C": {"r²SCAN": 0.3, "PBEsol": -4.9, "RPBE": 0.5, "spread": 5.4}, "400 °C": {"r²SCAN": 6.1, "PBEsol": 3.3, "RPBE": 6.3, "spread": 3.0}}, "in_r²SCAN": {"start's_distance_from_the_void_Å": 1.5, "at_the_start": {"neighbours": {"N": {"count": 5, "shortest_Å": 2.06, "mean_Å": 2.13}, "Ti": {"count": 9, "shortest_Å": 2.62, "mean_Å": 2.81}}, "charge_e": 0.33, "volume_Å³": 14.2, "moment_μB": 0.0, "atoms_near": "N 1.91 0.75 0.00; N -1.71 -0.79 -0.93; N 0.79 -1.59 -1.14; N -0.25 2.10 -0.25; N -1.05 0.14 1.98; Ti -0.47 -0.63 -2.50; Ti 2.26 -1.43 0.32; Ti -0.75 -2.58 -0.32; Ti 1.15 1.81 -1.68; Ti -2.64 -0.38 0.81; Ti -0.24 -1.61 2.35; Ti -1.56 2.00 1.33; Ti 1.22 2.25 1.30; Ti -1.74 2.06 -1.66; N -0.42 1.28 -2.95; N -3.09 1.53 0.07; N 1.75 1.05 2.79; N 1.68 -2.27 2.12"}, "host_atoms_displaced_over_1_Å_at_the_start": {"Ti": 1}, "rise_in_the_cell's_pressure_on_insertion_GPa": 1.46, "estimated_change_at_a_relaxed_volume_eV": {"solution_energy": -0.04, "barrier": -0.07}, "at_the_top": {"neighbours": {"N": {"count": 3, "shortest_Å": 2.03, "mean_Å": 2.08}, "Ti": {"count": 10, "shortest_Å": 2.43, "mean_Å": 2.86}}, "charge_e": -0.26, "volume_Å³": 16.9, "moment_μB": 0.0, "atoms_near": "N -1.00 -1.11 -1.37; N -0.30 0.36 1.99; N 0.18 2.13 -0.24; Ti -2.18 -0.38 0.99; Ti 1.35 1.66 1.40; Ti 0.00 -2.52 -0.48; N 2.55 0.77 0.00; Ti 0.37 -1.50 2.27; Ti -1.34 2.09 1.20; Ti 1.67 1.73 -1.55; Ti -0.30 -0.31 -2.94; Ti -1.11 2.23 -1.72; N 1.83 -2.21 -1.00; Ti 2.89 -1.32 0.35; N -2.72 1.98 -0.33; N 0.34 1.54 -3.02; Ti -3.01 -0.48 -1.65; N -0.74 -3.05 1.49"}, "moving_most_across_the_top": "Ti, 2.4 Å from the guest", "at_the_end": {"neighbours": {"N": {"count": 4, "shortest_Å": 2.08, "mean_Å": 2.16}, "Ti": {"count": 8, "shortest_Å": 2.48, "mean_Å": 2.85}}, "charge_e": 0.15, "volume_Å³": 16.0, "moment_μB": 0.0}, "jump_Å": 2.97, "neighbours_left_behind": 8, "other_atoms_that_moved_over_1_Å": ["Ti 3.0", "Ti 1.1"], "band": [[0.0, 0.0], [0.2, 0.44], [0.2, 0.35], [0.2, 0.46], [0.6, 0.9], [1.1, 0.74], [1.5, 0.07], [1.8, -0.21], [2.6, -0.1], [3.0, -0.31], [3.0, -0.65]], "other_bands'_tops_eV": ["1.29 (unfinished)", "1.67 (unfinished)", "3.04 (unfinished)"], "moved_with_spin": false, "rise_in_the_cell's_pressure_from_start_to_top_GPa": 0.92}}], "run_times": ["a search for paths on the learned potential PET-MAD-S 1.6 (121 atoms): 3,295 s on 16 vCPUs (AMD EPYC).", "r²SCAN relaxations and elastic bands in our DFT code, for a guest in a void, 10 runs (121 atoms): 36 to 138 s each on one H200.", "searches for saddles and their ends with the learned potential PET-MAD, and not DFT, 5 runs (121 atoms): 2,646 to 6,285 s each on 16 vCPUs (AMD EPYC, Intel Xeon).", "a search for paths on the learned potential PET-MAD-S 1.6 (121 atoms): 1,570 s on 4 vCPUs (AMD EPYC).", "searches for lower electronic states, and single points in r²SCAN, PBEsol and RPBE, in our DFT code, 7 runs (120 to 121 atoms): 33 to 151 s each on one H200.", "r²SCAN relaxation of an element's crystal in our DFT code (2 atoms): 12 s on 8 vCPUs (AMD EPYC).", "PBEsol relaxation of an element's crystal in our DFT code (2 atoms): 9 s on 8 vCPUs (AMD EPYC).", "RPBE relaxation of an element's crystal in our DFT code (2 atoms): 8 s on 8 vCPUs (AMD EPYC)."]}